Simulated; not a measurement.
{"formula": "K2VBr5", "space_group": "C2", "property": "effective masses", "method": {"name": "r²SCAN+U+rVV10 without spin–orbit coupling or phonons, as the bare bands' conductivity masses, averaged over each edge's carriers at 300 K", "program": "The DFT code and BoltzTraP2 26.3.1"}, "notes": ["A carrier's mass is the harmonic mean over directions.", "The distance to the next band is the least at one k-point, among the states within 0.1 eV of the edge.", "The moments are held in their order, which a real crystal may have lost at 300 K. Another order, even of nearly the same energy, can halve or double a heavy mass.", "Values are capped at 50 mₑ. A heavier mass is only rough, and the interpolation's noise can make it far too light.", "These masses can depend strongly on the U, and with the same U two codes differed by a quarter in one of our tests. Real carriers in such a crystal may hop as small polarons, which are left out.", "The remaining notes are on the crystal's structure and ground state.", "In our tests on five chlorides and bromides, the gap in r²SCAN with a U was up to 1.5 eV too narrow.", "r²SCAN+U+rVV10 can choose the wrong magnetic order, or give one to a crystal that really has none."], "caution": "Some of these results are doubtful; see the notes after them.", "structure": {"cell": {"a": 13.434, "b": 6.688, "c": 7.529, "beta": 122.8}, "sites": [["K", "4c", 0.2285, 0, 0.7453], ["V", "2a", 0, -0.0088, 0], ["Br", "2a", 0, 0.3509, 0], ["Br", "4c", 0.014, 0.8065, 0.2866], ["Br", "4c", 0.2304, -0.0062, 0.1992]], "relaxed_in": "r²SCAN+U+rVV10 (U = 1 eV on V)", "starting_structure": "a calculated one from the Alexandria database"}, "values": {"electron_mass_mₑ": 22, "electron_masses_by_direction_mₑ": {"along b": 7.8, "at 14° from the normal to the ab plane": "over 50", "at 14° from a": "over 50"}, "electron_density_of_states_mass_mₑ": 14, "effective_density_of_conduction_states_at_300_K_per_cm3": 1.4e+21, "distance_to_the_next_conduction_band_of_its_spin_eV": 0.0, "hole_mass_mₑ": 17, "hole_masses_by_direction_mₑ": {"at 25° from the normal to the ab plane": 8.2, "along b": 25, "at 5° from [10−1]": "over 50"}, "hole_density_of_states_mass_mₑ": 11, "effective_density_of_valence_states_at_300_K_per_cm3": 8.7e+20, "distance_to_the_next_valence_band_of_its_spin_eV": 0.01}, "ground_state": {"method": "r²SCAN+U+rVV10", "program": "dft", "energy_above_hull_meV_per_atom": 64, "magnetic_order": "antiferromagnetic"}, "notes_on_the_results": {"notes": ["Electrons: 7.85 mₑ along b, 100 at 14° from the normal to the ab plane and 470 at 14° from a, with a harmonic mean of 21.5. Their density-of-states mass, with all bands and valleys, is 14.3 mₑ. At the edge's own wavevector, the next band of its spin lies 0.05 eV higher. Among the states within 0.1 eV of the edge, that vertical distance falls to zero.", "Holes: 8.24 mₑ at 25° from the normal to the ab plane, 24.8 along b and 96 at 5° from [10−1], with a harmonic mean of 17.4. Their density-of-states mass, with all bands and valleys, is 10.6 mₑ. At the edge's own wavevector, the next band of its spin lies 0.04 eV lower. Among the states within 0.1 eV of the edge, that vertical distance falls to about 0.01 eV.", "The gap of these bands, 1.86 eV, is well under HSE06's, 3.13, but HSE06 can overstate the gaps of such compounds, so either may be the nearer.", "The magnetic cell is twice as large as the crystal's primitive cell. That folds the bands, so the next band can be the same one, brought from another wavevector."], "on_the_method": {"known_error": "We have no test on magnets or on bands as narrow as its electrons' and holes', whose masses depend strongly on the functional and the U, and whose real carriers often hop as small polarons."}}, "run_times": {"this_property": ["r²SCAN+U+rVV10 single point with band energies, 4 runs (16 atoms, 72 k-points, spin-polarised): from 21 s (bands at 34 k-points) to 2.2 min (bands at 320 k-points) on 16 vCPUs, summing to 5.5 min.", "BoltzTraP2, band interpolation and Boltzmann transport (16 atoms, 8 bands, 191 irreducible k-points): 3 s on 4 vCPUs (Intel Xeon).", "Together these used 88 vCPU-minutes."]}}